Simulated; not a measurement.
{"formula": "Ti4Ni15Al", "space_group": "P4/mmm", "property": "orbital make-up of the electronic states", "method": {"name": "r²SCAN, with Löwdin's projections of the states", "program": "our DFT code", "known_error": "In our tests on 61 crystals, our DFT code and VASP agreed within 0.05 eV on a centre and 1 point on a share nine times in ten, but another choice of orbitals often changes a share by 10 to 60% of itself, and typically moves a centre by 0.1 eV, or by 0.3 for an early metal's d and 0.7 for a metal's p."}, "notes": ["Our DFT code projects the states on free atoms' orbitals, made orthogonal by Löwdin's method, and our own script averages over energy, so counts and shares are approximate.", "A shell's centre is the mean energy of the middle 80% of its filled states, over all its element's atoms, and its marks are the means around their 10% and 90% points. Its count includes its share of the bonds, so a formally empty shell has one too.", "Energies are from the Fermi level, and states are counted down to −12 eV, or −17 for Ti 3d and Al 3p. A shell may have gaps between its marks, so its centre is a mean and needn't be a level. Weight in a distant band can pull a mark far out, and the centre too.", "Densities of states are of both spins, and are converged to about 5%, except beside narrow peaks and in dips. Those at the Fermi level are averaged over about 0.1 eV, so beside a steep edge they take in its tail.", "The rest of the states lies in shells that aren't named, such as most elements' outer s, or in no orbital, as between the atoms. Most metals' empty p shells aren't projected on, so their neighbours' counts and shares take in part of that weight."], "caution": "The crystal's structure or ground state is in some doubt; see the notes after the results.", "structure": {"cell": {"a": 3.566, "c": 17.756}, "sites": [["Ti", "2g", 0, 0, 0.196], ["Ti", "2g", 0, 0, 0.3988], ["Ni", "1c", 0.5, 0.5, 0], ["Ni", "2e", 0, 0.5, 0.5], ["Ni", "2h", 0.5, 0.5, 0.1988], ["Ni", "2h", 0.5, 0.5, 0.3999], ["Ni", "4i", 0, 0.5, 0.0983], ["Ni", "4i", 0, 0.5, 0.2993], ["Al", "1a", 0, 0, 0]], "relaxed_in": "r²SCAN", "starting_structure": "a calculated one from the Alexandria database"}, "values": {"filled_shells": {"Ti 3d": {"electrons_per_atom": 3.0, "centre_eV": -2.86, "lower_mark_eV": -4.7, "upper_mark_eV": -1.0}, "Ni 3d": {"electrons_per_atom": 8.9, "centre_eV": -2.14, "lower_mark_eV": -3.8, "upper_mark_eV": -0.7}, "Al 3p": {"electrons_per_atom": 2.5, "centre_eV": -4.27, "lower_mark_eV": -7.1, "upper_mark_eV": -1.6}}, "states_at_the_fermi_level_per_eV_per_atom": 0.26, "mean_states_per_eV_per_atom_in_ranges_from_the_fermi_level": {"−1.5 to 0 eV": 1.58, "−0.3 to 0 eV": 0.65, "0 to 0.3 eV": 0.12, "0 to 1.5 eV": 0.9}, "shares_at_the_fermi_level_percent": {"Ni 3d": 83, "Ti 3d": 7, "Al 3p": 1, "the rest": 9}, "states_at_the_fermi_level_per_eV_per_atom_of_its_element": {"Ti 3d": 0.085, "Ni 3d": 0.28, "Al 3p": 0.069}}, "ground_state": {"method": "r²SCAN", "program": "our DFT code", "energy_above_hull_meV_per_atom": 2, "magnetic_order": "ferromagnetic", "kind_of_order_is_decided_in_this_method": false}, "notes_on_the_results": {"notes": ["Within 1.5 eV of the Fermi level the density of states, per eV and atom and averaged over about 0.1 eV, is highest (2.66) at −1.45 eV. Within 1.5 eV of the Fermi level it is lowest (0.081) at +0.30 eV.", "The remaining notes are on the crystal's structure and ground state.", "The magnetic order is undecided, since the lowest states are too close to rank with confidence. DFT often gives a metal weak moments that the real one lacks, so this one's may not be real."]}, "run_times": {"this_property": ["Our DFT code, r²SCAN single point with density of states, 2 runs (20 atoms, 1,296-point k-mesh for the density of states, spin-polarised): 3.7 min (300 k-points) and 4.2 min (675 k-points) on 16 vCPUs (Intel Xeon)."]}}